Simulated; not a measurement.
{"formula": "Sr2MgSb2", "space_group": "Cmc2_1", "property": "point defect", "of": {"defect": "Sb vacancy", "site": ["Sb", "4a", 0, 0.4364, 0.7891]}, "method": {"name": "r²SCAN+rVV10 supercell at one k-point, searched from several starting structures in PBEsol, corrected for its size, and set against HSE06's band edges", "program": "VASP 6.6.1, with our DFT code for the band edges and the permittivity, and pydefect 0.10.1 for the correction", "known_error": "Seven anion vacancies' levels were 0.6 eV from measured ones on average; formation energies were 0.5 eV off for Schottky and Frenkel pairs, nearly all in halides, and a like calculation of neutral oxygen vacancies was 0.8 eV off."}, "notes": ["Charges from +3 to −1 were calculated, in a supercell of 50 atoms whose images lie 12.2 Å apart. There, at one mean-value k-point, away from Γ, VASP relaxed twelve defect structures with PBEsol, and then, with r²SCAN+rVV10, the best at each charge that the defect held. A relaxation stops, often at its first step in the second functional, once it is predicted to gain under 4 meV more in the first or 8 meV in the second, and that gain is counted. One that runs out of steps may have up to 50 meV left. The size correction (after Kumagai and Oba) uses a static permittivity of 13.9 to 14.4 by axis. Of two sites it is on the one that is lowest at a charge of +3, by 0.11 eV in PBEsol. Its other charges were started only there, and on another site its levels may differ.", "The remaining notes are on the crystal's structure and ground state.", "Without spin–orbit coupling, a narrow gap in r²SCAN+rVV10 of a compound of Sb, Te, Hg or Tl can be too wide as well as too narrow.", "With spin–orbit coupling a gap in r²SCAN+rVV10 is usually too narrow, so it needn't be nearer the real one than the gap without."], "structure": {"cell": {"a": 4.766, "b": 17.834, "c": 7.938}, "sites": [["Sr", "4a", 0, 0.0293, 0], ["Sr", "4a", 0, 0.2027, 0.3264], ["Mg", "4a", 0, 0.4051, 0.1545], ["Sb", "4a", 0, 0.1713, 0.7423], ["Sb", "4a", 0, 0.4364, 0.7891]], "relaxed_in": "r²SCAN+rVV10", "starting_structure": "a calculated one, made by putting other elements into a structure from the Materials Project or the Crystallography Open Database and relaxing it with the learned potential PET-OMat"}, "values": {"host_band_gap_eV": 1.36, "stable_charges": [2, 1, 0], "transition_levels": [{"charges": "+2/+1", "above_valence_band_eV": 0.46, "below_conduction_band_eV": 0.9}, {"charges": "+1/0", "above_valence_band_eV": 1.26, "below_conduction_band_eV": 0.1}], "formation_energy_with_fermi_level_at_valence_band_top_eV": {"+3": 0.3, "+2": 0.13, "+1": 0.59, "0": 1.86, "-1": 3.54}, "formation_energy_with_fermi_level_in_mid_gap_eV": 1.28, "growth_for_these_energies": {"favours_the_defect": "most", "chemical_potentials_from_elements_at_0_K_eV": {"Sb": -2.12}, "in_equilibrium_with": ["elemental Mg", "solid Sr₅Sb₃ from the Materials Project"]}, "opposite_growth": {"chemical_potentials_from_elements_at_0_K_eV": {"Sb": -0.5}, "in_equilibrium_with": ["solid SrMg₂Sb₂ from the Materials Project", "solid Sr₅Sb₄ (structure by analogy)"], "adds_to_formation_energy_eV": 1.62}, "unpaired_electrons": {"+2": 1, "+1": 0, "0": 1}, "capture_of_a_carrier": {"charge_before": 2, "captures": "electron", "zero_phonon_line_eV": 0.9, "relaxation_energy_eV": 0.31, "mean_phonon_energy_meV": 17, "huang_rhys_factor": 18.3, "classical_barrier_to_nonradiative_capture_eV": 0.27, "emission_peak_if_radiative_eV": 0.59, "emission_width_at_300_K_eV": 0.31}}, "ground_state": {"method": "r²SCAN+rVV10", "program": "our DFT code", "energy_above_hull_meV_per_atom": 0, "magnetic_order": "none"}, "notes_on_the_results": {"notes": ["Aligned by the mean electrostatic potential, HSE06's valence-band top lies 0.17 eV below r²SCAN+rVV10's, and its conduction-band bottom 0.05 eV above r²SCAN+rVV10's, whose gap is 1.15 eV with the supercell's settings. These values leave out spin–orbit coupling, which narrows the ground state's gap by 0.16 eV. Unless it is said below, a deep level stays put while those edges move, so its depth changes by that edge's shift.", "No negative state was found to be stable in the gap (though the crossing (0/−1) lies only 0.32 eV inside the conduction band).", "At a charge of +2, with one unpaired electron, its 2 nearest Mg (at first 2.95 to 3.02 Å away) move about 0.35 Å outwards, and its 6 nearest Sr (at first 3.35 to 3.45 Å away) move about 0.1 Å outwards. At a charge of +1, its 2 nearest Mg (at first 2.95 to 3.02 Å away) move by under 0.05 Å on average, and its 6 nearest Sr (at first 3.35 to 3.45 Å away) move about 0.05 Å outwards. At a charge of 0, with one unpaired electron and 35% of the atoms' spin on two Mg, its 2 nearest Mg (at first 2.95 to 3.02 Å away) move about 0.05 Å inwards, and its 6 nearest Sr (at first 3.35 to 3.45 Å away) move by up to 0.1 Å outwards and 0.1 Å inwards.", "At a charge of +2 the defect can capture an electron from the conduction-band bottom, which frees 0.90 eV. The atoms then move, by 3.0 amu^½ Å in mass-weighted distance, and give 0.31 eV to phonons, so the emission peaks at 0.59 eV. Of that relaxation, 0.09 eV is the correction for the cell's size, mostly for the ions' polarisation beyond it. The motion and its forces are only those within the cell. By the forces that set off that motion, the phonons' mean energy is 17 meV, and so the Huang–Rhys factor is 18. That makes the band 0.17 eV wide at half its height in the cold, and 0.31 eV at 300 K. The two states' parabolas cross 0.27 eV up, which is the classical barrier to capture without light. Any error in HSE06's gap passes into these energies. Stiff modes rule the phonons' mean energy, so the Huang–Rhys factor is a lower bound. In our tests in GaN, this method's emission peaks were 0.15 to 0.9 eV too low."]}, "run_times": {"this_property": ["Our DFT code, r²SCAN single point, 2 runs (10 atoms): 13 s (36 k-points) and 25 s (144 k-points) on 4 vCPUs (AMD EPYC).", "Our DFT code, r²SCAN single point with band energies, 3 runs (10 atoms, 36 k-points): from 17 s (bands at 11 k-points) to 43 s (bands at 62 k-points) on 4 vCPUs (AMD EPYC), summing to 80 s.", "Our DFT code, HSE06 single point with band energies (10 atoms, 48 k-points, bands at 2 k-points): 97 s on 16 vCPUs (Intel Xeon).", "Our DFT code, r²SCAN single point with band energies (10 atoms, 72 k-points, bands at 4 k-points): 14 s on 4 vCPUs (Intel Xeon).", "Our DFT code, r²SCAN DFPT Γ-point phonons, permittivity and Born charges with their ground state (10 atoms, 80 k-points, 270-point k-mesh for the density and further k-points of its own for the field's response): 3.3 min on 16 vCPUs (Intel Xeon).", "pydefect, finite-size charge corrections, 15 runs: 1 to 3 s each on 4 vCPUs (AMD EPYC), summing to 30 s.", "Its runs, timed or not, include those on the perfect crystal, and any on an element, but not those behind its hull of competing phases."]}}